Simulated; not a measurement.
{"material": "amorphous SiO₂/largely crystalline HfO₂ with an oxide layer of 50% Ga and 50% Sn, at 3.6×10¹⁴ cations/cm²", "family": "thinner and thicker dipole layers between amorphous silica and largely crystalline hafnia", "design": {"dopant": "Sn", "codopant": "Ga", "share": 50, "cations": 4}, "added_cations_1e14_per_cm2": {"Ga": 1.81, "Sn": 1.81}, "method": "Learned potentials made this structure. NEP89 quenched the two films, and PET-MAD relaxed them, and then, with every mass set to 25 u, melted the middle of the stack at 5000 K, held it at 3200 K for 4.5 ps, cooled it to 1400 K in 9 ps and then to 100 K, and relaxed it. r²SCAN at 500 eV (PAW, Γ point, dipole correction) then relaxed it for up to 12 steps, towards 0.12 eV/Å. Atoms tagged 0 stayed where the potentials put them, and those tagged 2 moved as one body. The undoped stacks' and crystalline oxides' values were calculated beforehand in the DFT code, with the same PAW files. A threshold shift is the vacuum step of a blank, which is the same stack with a layer of HfO₂, less this stack's. The blank's layer has as many cations as this one. What HSE06 adds to the blank is taken from a blank with eight. No cell was tested for whether bonds still join the silica to the hafnia.", "check_against_measurements": "At this dose the method failed its check. With La, Al and Y, mean shifts from the blank were 0.165 V off, where predicting no shift gives 0.166, though the three came out in the measured order. From the stack with no layer, which wasn't the check's zero, they were 0.05 V off. The measured values were interpolated or scaled from other doses, and the other elements and quantities are unchecked at this one. No measured shift was compared for Ga. No measured shift was compared for Sn.", "limits": "There is no silicon channel, gate metal or fixed charge, and the layer was put at the interface by hand. The potentials have no explicit long-range electrostatics. PET-MAD's energies favour large dipoles more than r²SCAN's do, so it probably exaggerates differences between layers. The slab's free faces can set its gap. The melt's height is fixed by an assumed volume for each oxide, which the added thickness mostly repeats.", "note": "This is one small glass. Its step scatters from glass to glass by 0.6 to 1.2 V, depending on the layer, so only the mean of many is a prediction. A state's shares are as the DFT code divides it among the atoms, and another division would give other shares.", "zero_of_the_shifts": "The blank only adds HfO₂ to HfO₂, which should shift nothing, yet its vacuum step lies 0.21 ± 0.05 V from that of the stack with no layer, for an unknown cause. So the zero of these shifts is unsure by about that much, and those from the blank were mostly more negative than the measured ones.", "threshold_shift_of_all_cells_V": {"mean": 0.028, "standard_error": 0.079, "cells": 119, "mean_from_the_stack_with_no_layer": 0.277}, "r2SCAN": {"vacuum_step_hafnia_less_silica_eV": -1.748, "slab_gap_eV": 3.617, "highest_filled_state_shares": {"O": 0.96, "Si": 0.02, "Hf": 0.01, "Ga": 0.0, "Sn": 0.0}, "lowest_empty_state_shares": {"O": 0.55, "Si": 0.06, "Hf": 0.05, "Ga": 0.01, "Sn": 0.34}, "threshold_shift_V": -0.727, "largest_force_left_eV_per_angstrom": 0.085, "dopants": {"Ga": {"effective_coordination_number": 3.4, "oxygen_bond_angstrom": 1.811, "share_of_its_oxygens_on_Si": 0.71, "share_of_its_oxygens_on_Hf": 0.43}, "Sn": {"effective_coordination_number": 3.87, "oxygen_bond_angstrom": 1.96, "share_of_its_oxygens_on_Si": 0.88, "share_of_its_oxygens_on_Hf": 0.25}}, "Si_O_Si_bridges": 40, "oxygens_on_one_Si": 16, "O_O_bonds": 0}, "structure_from_the_learned_potentials": {"cell_angstrom": [10.5, 10.5, 28.0], "elements": "O O O O O O Si Si Si O O O Si O Si Si Si Si O O O O O Si O O O Si O O Si O O O Si O O O Si O O Si O O O O O Si Si O Si O O O O O Si O O Si O Si O Si Si Si O O Si O O O O Hf Hf O Hf Hf O O Hf O O O Hf O O O O O O O Hf O Hf O O O O O Hf Hf O O O Hf Hf Hf O Hf O Hf O O O Hf O Hf O O O O O Hf O O O O O Hf O O Hf O Hf O O O Hf O O Hf Hf O O O O O O Ga Ga Sn O O Sn", "tags": "11001100000011010001100001110101101101101100000100001011100001010101011112222112122221212122212121222122211211112112121221211112221211111111221211111111111", "positions_angstrom": [[10.47, 5.586, 12.706], [3.067, 5.031, 10.467], [2.245, 6.961, 6.084], [9.739, 0.756, 5.298], [2.027, 2.542, 11.996], [7.565, 10.164, 9.914], [4.377, 3.445, 6.866], [8.325, 4.834, 6.646], [2.793, 5.748, 7.012], [3.972, 4.904, 6.233], [1.731, 2.239, 8.936], [9.006, 8.667, 5.625], [3.143, 10.085, 14.133], [3.494, 6.949, 13.303], [6.05, 4.673, 8.874], [6.954, 0.15, 11.395], [5.438, 9.182, 6.702], [8.047, 7.608, 6.422], [8.058, 1.578, 7.068], [3.36, 3.15, 14.344], [3.799, 7.584, 10.746], [2.16, 9.079, 7.835], [0.265, 2.458, 6.874], [9.608, 6.411, 8.657], [4.755, 3.789, 8.426], [6.851, 3.869, 10.032], [2.155, 0.921, 14.108], [0.296, 9.012, 11.492], [3.973, 8.956, 6.026], [1.522, 8.062, 11.92], [6.451, 1.424, 6.946], [4.739, 2.663, 11.06], [5.617, 2.174, 15.688], [10.213, 9.863, 7.505], [9.384, 6.398, 11.764], [9.186, 5.005, 14.922], [1.187, 9.284, 5.427], [5.49, 6.009, 9.565], [2.048, 2.475, 13.593], [9.506, 5.06, 7.758], [9.476, 5.935, 10.2], [4.134, 2.772, 15.694], [5.422, 9.258, 8.345], [1.712, 4.614, 7.484], [3.032, 2.526, 6.752], [6.487, 8.022, 6.296], [5.645, 2.652, 6.234], [3.894, 6.27, 9.822], [9.346, 2.083, 6.208], [3.34, 6.514, 8.325], [2.411, 8.58, 6.299], [6.914, 4.845, 7.493], [7.449, 9.886, 12.697], [8.411, 7.38, 8.031], [0.518, 9.491, 9.961], [10.474, 10.268, 12.452], [0.228, 4.923, 14.188], [0.404, 7.352, 8.428], [8.251, 6.157, 5.709], [1.647, 2.975, 7.506], [6.047, 0.08, 6.142], [3.124, 8.017, 12.152], [5.942, 1.275, 8.479], [6.28, 3.056, 11.345], [10.173, 9.781, 5.884], [6.039, 10.367, 9.31], [8.738, 3.546, 5.724], [5.403, 10.443, 10.816], [0.667, 8.96, 8.448], [6.416, 3.829, 12.751], [3.471, 9.53, 12.642], [4.568, 10.377, 14.844], [5.899, 5.536, 15.057], [1.989, 4.431, 21.17], [8.986, 4.425, 21.176], [0.237, 0.29, 20.878], [0.242, 7.014, 22.272], [7.199, 8.204, 18.512], [5.406, 6.912, 18.472], [7.24, 5.54, 20.891], [9.153, 0.086, 17.06], [7.24, 0.291, 20.885], [5.491, 5.871, 22.702], [0.221, 3.011, 20.687], [3.738, 1.762, 22.271], [3.5, 6.683, 16.577], [1.987, 0.622, 22.688], [7.261, 4.205, 17.121], [5.486, 3.059, 22.656], [0.3, 9.36, 17.089], [1.997, 8.314, 22.634], [3.756, 8.264, 20.683], [0.233, 1.763, 22.27], [7.931, 6.174, 12.409], [3.747, 7.017, 22.271], [3.361, 1.658, 16.689], [8.992, 8.312, 22.648], [1.948, 9.42, 19.052], [1.993, 5.875, 22.694], [1.98, 3.061, 22.637], [5.492, 9.676, 21.167], [0.196, 8.014, 18.61], [8.988, 0.616, 22.696], [3.741, 0.291, 20.876], [5.497, 8.313, 22.646], [7.116, 2.886, 18.619], [5.37, 0.299, 16.614], [5.492, 4.426, 21.179], [7.388, 6.774, 16.965], [3.738, 2.798, 18.599], [2.114, 4.182, 18.897], [5.661, 5.517, 17.019], [5.483, 0.616, 22.694], [8.973, 9.424, 18.934], [2.039, 6.911, 18.728], [7.236, 1.763, 22.278], [5.514, 9.314, 19.119], [8.988, 9.676, 21.169], [2.031, 1.616, 18.856], [8.995, 5.869, 22.7], [3.746, 3.012, 20.69], [9.543, 8.003, 11.705], [3.744, 5.538, 20.886], [1.936, 0.146, 17.408], [8.943, 0.256, 15.14], [5.411, 4.174, 19.014], [0.156, 6.644, 17.09], [8.979, 3.06, 22.654], [7.234, 3.009, 20.693], [1.99, 9.68, 21.163], [7.216, 1.74, 11.557], [0.238, 5.537, 20.885], [3.789, 8.118, 18.574], [8.723, 1.704, 18.273], [0.181, 2.738, 18.502], [8.984, 4.143, 19.056], [1.419, 5.723, 15.038], [7.114, 9.796, 17.035], [1.834, 5.507, 17.272], [3.782, 9.642, 17.257], [0.236, 8.262, 20.686], [7.244, 7.016, 22.278], [8.973, 5.488, 17.431], [7.246, 8.261, 20.688], [0.332, 1.362, 17.012], [3.972, 4.037, 16.799], [0.213, 4.156, 17.131], [2.299, 8.978, 15.009], [8.946, 6.893, 18.91], [2.747, 7.177, 14.914], [9.011, 10.29, 13.467], [7.357, 5.074, 13.896], [0.744, 3.366, 14.088], [5.506, 1.642, 18.336], [2.958, 3.07, 10.38]]}, "structure_after_r2SCAN": {"cell_angstrom": [10.5, 10.5, 28.0], "elements": "O O O O O O Si Si Si O O O Si O Si Si Si Si O O O O O Si O O O Si O O Si O O O Si O O O Si O O Si O O O O O Si Si O Si O O O O O Si O O Si O Si O Si Si Si O O Si O O O O Hf Hf O Hf Hf O O Hf O O O Hf O O O O O O O Hf O Hf O O O O O Hf Hf O O O Hf Hf Hf O Hf O Hf O O O Hf O Hf O O O O O Hf O O O O O Hf O O Hf O Hf O O O Hf O O Hf Hf O O O O O O Ga Ga Sn O O Sn", "tags": "11001100000011010001100001110101101101101100000100001011100001010101011112222112122221212122212121222122211211112112121221211112221211111111221211111111111", "positions_angstrom": [[10.265, 5.718, 12.641], [3.088, 5.077, 10.483], [2.245, 6.961, 6.084], [9.739, 0.756, 5.298], [1.78, 2.741, 11.878], [7.528, 10.193, 9.934], [4.377, 3.445, 6.866], [8.325, 4.834, 6.646], [2.793, 5.748, 7.012], [3.972, 4.904, 6.233], [1.731, 2.239, 8.936], [9.006, 8.667, 5.625], [2.892, 10.281, 13.958], [3.454, 7.158, 13.235], [6.05, 4.673, 8.874], [6.875, 0.141, 11.404], [5.438, 9.182, 6.702], [8.047, 7.608, 6.422], [8.058, 1.578, 7.068], [3.132, 3.394, 14.135], [3.762, 7.666, 10.681], [2.16, 9.079, 7.835], [0.265, 2.458, 6.874], [9.608, 6.411, 8.657], [4.755, 3.789, 8.426], [6.8, 3.842, 10.049], [1.921, 1.13, 13.994], [0.218, 9.048, 11.439], [3.973, 8.956, 6.026], [1.418, 8.05, 11.847], [6.451, 1.424, 6.946], [4.657, 2.643, 11.096], [5.344, 2.412, 15.537], [10.213, 9.863, 7.505], [9.203, 6.507, 11.68], [8.936, 5.238, 14.828], [1.187, 9.284, 5.427], [5.497, 6.02, 9.562], [1.804, 2.681, 13.471], [9.506, 5.06, 7.758], [9.385, 5.939, 10.173], [3.876, 3.051, 15.507], [5.422, 9.258, 8.345], [1.712, 4.614, 7.484], [3.032, 2.526, 6.752], [6.487, 8.022, 6.296], [5.645, 2.652, 6.234], [3.905, 6.31, 9.816], [9.346, 2.083, 6.208], [3.34, 6.514, 8.325], [2.411, 8.58, 6.299], [6.914, 4.845, 7.493], [7.39, 9.85, 12.679], [8.411, 7.38, 8.031], [0.514, 9.551, 9.933], [10.426, 10.297, 12.42], [-0.018, 5.095, 14.122], [0.404, 7.352, 8.428], [8.251, 6.157, 5.709], [1.647, 2.975, 7.506], [6.047, 0.08, 6.142], [3.028, 8.151, 12.039], [5.942, 1.275, 8.479], [6.205, 3.052, 11.363], [10.173, 9.781, 5.884], [6.014, 10.373, 9.308], [8.738, 3.546, 5.724], [5.344, 10.432, 10.8], [0.667, 8.96, 8.448], [6.349, 3.862, 12.748], [3.226, 9.719, 12.463], [4.302, 10.582, 14.692], [5.6, 5.796, 14.852], [1.641, 4.786, 20.94], [8.638, 4.78, 20.946], [-0.111, 0.645, 20.648], [-0.106, 7.37, 22.041], [6.866, 8.542, 18.281], [5.096, 7.274, 18.281], [6.892, 5.896, 20.661], [8.824, 0.447, 16.851], [6.892, 0.646, 20.655], [5.144, 6.226, 22.472], [-0.126, 3.367, 20.457], [3.39, 2.117, 22.041], [3.232, 6.958, 16.437], [1.639, 0.977, 22.458], [6.929, 4.539, 16.899], [5.138, 3.414, 22.425], [-0.037, 9.711, 16.848], [1.649, 8.67, 22.404], [3.408, 8.619, 20.452], [-0.115, 2.118, 22.04], [7.72, 6.332, 12.276], [3.399, 7.372, 22.04], [3.048, 1.971, 16.491], [8.645, 8.667, 22.418], [1.585, 9.774, 18.832], [1.645, 6.23, 22.464], [1.633, 3.417, 22.407], [5.144, 10.032, 20.936], [-0.148, 8.375, 18.378], [8.641, 0.972, 22.466], [3.394, 0.646, 20.646], [5.149, 8.668, 22.416], [6.769, 3.23, 18.394], [5.044, 0.566, 16.475], [5.144, 4.781, 20.949], [7.047, 7.113, 16.741], [3.404, 3.126, 18.386], [1.786, 4.53, 18.694], [5.316, 5.861, 16.818], [5.136, 0.972, 22.464], [8.648, 9.78, 18.718], [1.694, 7.269, 18.532], [6.888, 2.118, 22.048], [5.174, 9.698, 18.852], [8.64, 10.031, 20.939], [1.698, 1.964, 18.653], [8.647, 6.224, 22.47], [3.398, 3.368, 20.46], [9.421, 8.095, 11.574], [3.396, 5.894, 20.656], [1.593, 0.502, 17.2], [8.726, 0.657, 14.933], [5.076, 4.537, 18.789], [-0.175, 6.986, 16.878], [8.632, 3.415, 22.424], [6.886, 3.365, 20.463], [1.642, 10.036, 20.932], [7.121, 1.73, 11.62], [-0.109, 5.893, 20.655], [3.449, 8.439, 18.357], [8.376, 2.056, 18.061], [-0.166, 3.082, 18.301], [8.638, 4.494, 18.833], [1.182, 5.945, 14.911], [6.824, 10.107, 16.807], [1.495, 5.848, 17.107], [3.401, 9.949, 17.045], [-0.112, 8.617, 20.455], [6.897, 7.372, 22.047], [8.635, 5.829, 17.209], [6.898, 8.616, 20.458], [-0.002, 1.72, 16.829], [3.7, 4.324, 16.58], [-0.107, 4.494, 16.942], [2.02, 9.161, 14.782], [8.602, 7.249, 18.68], [2.516, 7.388, 14.733], [8.931, 10.458, 13.361], [7.109, 5.293, 13.787], [0.503, 3.543, 14.022], [5.157, 1.984, 18.165], [2.919, 3.124, 10.356]]}, "run_times": ["melt and quench of 2 cells with the learned potential PET-MAD, 64 runs (155 atoms): 1,915 to 4,981 s each on 4 vCPUs (AMD EPYC, Intel Xeon).", "r²SCAN relaxation, 128 runs (155 atoms): 108 to 999 s each on 16 vCPUs (AMD EPYC, Intel Xeon).", "HSE06 single point, 4 runs (155 atoms): 549 to 798 s each on 16 vCPUs (AMD EPYC, Intel Xeon)."]}